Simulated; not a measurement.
{"formula": "IrGa3", "space_group": "P4_2/mnm", "property": "elastic stiffness", "method": {"name": "r²SCAN, from the stresses under small strains with the atoms relaxed, at 0 K", "program": "dft", "known_error": "In our tests of r²SCAN on semiconductors and insulators without moments, the bulk modulus was typically 6% from the measured one (167 crystals), and the shear modulus 4%, mostly too high (57)."}, "notes": ["The values leave out spin–orbit coupling.", "The remaining notes are on the crystal's structure and ground state.", "In an intermetallic compound, boride, carbide or silicide of a transition metal, the gap in r²SCAN can be too wide as well as too narrow.", "With spin–orbit coupling a gap in r²SCAN is usually too narrow, so it needn't be nearer the real one than the gap without."], "caution": "Some of these results are doubtful; see the notes after them.", "structure": {"cell": {"a": 6.519, "c": 6.61}, "sites": [["Ir", "4f", 0.1603, 0.1603, 0], ["Ga", "4c", 0, 0.5, 0], ["Ga", "8j", 0.3623, 0.3623, 0.2414]], "relaxed_in": "r²SCAN", "starting_structure": "a calculated one from the Materials Project"}, "values": {"bulk_modulus_GPa": null, "shear_modulus_GPa": null, "young_modulus_GPa": null, "poisson_ratio": null, "elastically_stable": null, "elastic_constants_GPa": null, "density_g_per_cm3": 9.49}, "ground_state": {"method": "r²SCAN", "program": "dft", "energy_above_hull_meV_per_atom": 31, "magnetic_order": "none"}, "notes_on_the_results": {"notes": ["A strain of about 1% moves atoms by up to 0.39 Å, too far for the stresses to be taken as linear in it, so there are no reliable elastic constants. The crystal is very soft along that motion, or unstable. Atoms of the site Ga2, counting that element's sites in the structure's order, move furthest, one of them roughly along [11−1], under the strain ε₂ = −1%, ε₅ = +1.5% (x along a and y in the plane of a and b).", "A linear fit to the stresses all the same gives, in GPa, C₁₁ = 212, C₁₂ = 87.3, C₁₃ = 73.0, C₃₃ = 140, C₄₄ = 13.5, C₆₆ = 102 (atoms relaxed under strains of about 1%, x along a and y in the plane of a and b). Hill's mean of those gives a bulk modulus of 112 GPa and a shear modulus of 36.6 GPa. These numbers may be far off, and don't count as results.", "The remaining notes are on the crystal's structure and ground state.", "Another structure of this formula, one built by analogy with a form of IrIn₃, in space group Pnma, lies 23 meV per atom below the crystal."]}, "run_times": {"this_property": ["r²SCAN relaxation in a fixed cell for the elastic constants, 4 runs (16 atoms, 1,210 k-points): from 3.0 min (5 steps) to 11 min (11 steps) on 16 vCPUs (AMD EPYC), summing to 27 min."]}}